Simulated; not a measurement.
{"title": "CCl₄ breaking its C–Cl bond, on bare rutile SnO₂(110)", "sort": "an etchant's dissociation", "process": "chemical etching, by neutral molecules or atoms in a vacuum, with no ions, light or solvent", "equation": "the surface + CCl₄(g) → CCl₃ (near the surface, with no covalent bond to it) + Cl (on 1 Sn), where the CCl₃ is held as a cation, with a Bader charge of +0.8", "notation": "A star marks an atom that is bound to the rest of the solid, a dot a dangling bond, and (g) one molecule or atom in the gas.", "surface": "bare rutile SnO₂(110).", "molecules": ["CCl₄, carbon tetrachloride"], "series": [{"series": "A molecule breaks one of its bonds on a bare surface (the surface: bare rutile SnO₂(110))", "what_changes": "the etchant", "here": "CCl₄"}, {"series": "A molecule breaks one of its bonds on a bare surface (the etchant: CCl₄)", "what_changes": "the surface and its site", "here": "bare rutile SnO₂(110)"}], "method": {"slab": "The slab was cut from the bulk crystal, with 4 trilayers, of which the lowest 2 are held. Its back is bare and relaxed. For this record DFT relaxed all but the 72 held atoms of the slab's 144 (Sn₄₈O₉₆), in a periodic cell of 11.71 by 11.71 Å at 70° (1.29 nm²) that is 30 Å high. The cell's sides and the held atoms' places were set beforehand, with our DFT code, another plane-wave PAW code.", "dft": "Plane-wave PAW DFT in VASP 6.6.1, with a cutoff of 500 eV, the Γ point alone, Gaussian smearing of 0.01 eV and a dipole correction. Each gas is one molecule in a box, at the same cutoff. The PAW datasets are VASP's C_GW_new, Cl_h, O_GW_new and Sn_d, whose projectors are applied in real space on slabs. Structures were converged on r²SCAN+rVV10's own forces, to 0.03 eV/Å unless a doubt says otherwise, by our optimiser, in which a learned potential only chooses the next point. Each energy is then a single point from a fresh start, with its total moment held at a whole number. Where a closed shell on a slab had orbitals that polarise easily, or a narrow gap, a start with opposed moments was tried too, and a triplet if that won, if the gap was narrow or, in r²SCAN+rVV10, if one atom had filled and empty levels close together. A molecule with a small gap was tried at other total moments. Other methods began from r²SCAN+rVV10's moments, and on a slab kept an open shell's total. The lowest state is given, and that search can miss a lower one. The values in HSE06-D3(BJ), rev-vdW-DF2 and RPBE are such single points on r²SCAN+rVV10's structures, and not those methods' own minima or saddles. RPBE has no dispersion term, so can put a state that dispersion binds, as it does a large adsorbed molecule, far too high. Short launches in RPBE start each run, seed its spins, and print the charges of r²SCAN+rVV10's orbitals, which they then hold still. Their energies and forces, of which VASP can warn, aren't used. HSE06's exact exchange is on VASP's coarser grid (PRECFOCK = Fast), which by an estimate puts about 1% of such cases off by 0.02 to 0.05 eV, or over 10% of a small value.", "search": "Paths were searched with the potential PET-MAD (PET-MAD-S 1.6, learned from r²SCAN without spin), with D3(BJ) added. From 1 choice of reacting atoms it relaxed 98 poses with the bonds half made, tried to climb from 8 of them to saddles, and drove the bonds from 10 other starts, and found 10 paths, repeats included. 2 of the lowest paths were then tried in DFT. The record gives one that runs downhill from the gas if there is one, and otherwise the lowest, preferring those without side reactions. Each saddle has a negative curvature in DFT, and was followed down on both sides. A lower path, or another reaction altogether, may exist. Any barrier between the gas and the path's start wasn't searched for in DFT. Beside those counts, a second search from 22 new starts, with another learned potential, offered DFT one further path. The path that is given came from it. The lowest product was sought from poses of the whole gas, and then by 203 relaxations in another learned potential, with the fragments set down at random sites or as in like cases' products. DFT relaxed 2 of the forms that those searches gave. The times that are listed leave out those searches' runs on the potentials.", "zero_point_terms": "They are harmonic, from the vibrations of 14 atoms at and around the reacting bonds, with all the others held. DFT's are from central differences of 0.03 Å, which soften the turning of an X–H, so that a free H₂'s or HF's reads up to about 200i cm⁻¹. "}, "known_errors": ["This sort of step hasn't been checked against measurements. Where 17 saddles from the same search were set against experiments, mostly for small molecules on silicon and metals, r²SCAN+rVV10's energy from the gas was off by 0.38 eV on average (70% of their mean size), and too low in 16. These checks, and any counts of repeated searches, are from calculations in our DFT code, another code. The quickest 26 of 28 steps that were searched afresh in both codes had the same sort of outcome, though in one a search found only a part of the path. Their r²SCAN+rVV10 barriers and other energies differed by a mean 0.018 eV (under 2%), and by at most 0.05 eV but for two reaction energies (0.13 and 0.28 eV), whose searches probably found different products. The other 2 weren't compared.", "In a random 44 steps with a whole barrier, a harder search from another seed moved that by a mean 0.04 eV (3%), and lowered no highest saddle by over 0.05 eV, but in two it found only a barrier 0.3 or 0.5 eV (5 or 48%) higher. Of eight with a partial or stray path, it lowered one by 1.05 eV (75% of those barriers' mean). Of 11 with no barrier, it gave a saddle in one. ", "Energies are electronic ones, extrapolated to no smearing, with no zero-point, thermal or entropy terms and no spin–orbit coupling. They hold for this slab and coverage, and the slab's size wasn't varied for this case.", "The usual search tries only some starts, at nearby pairs of sites, so for a dissociation it can miss a much easier route, such as an attack from another side or by a farther atom."], "doubts": ["Binding on this face changes with the number of layers. On the bare slab, split water is bound about 0.1 eV (6%) more weakly than with five or six."], "reacting_bonds": {"mechanism_searched": "One C–Cl bond parts. The halves were drawn towards open atoms of the surface, but are free to end anywhere, or to part further.", "site_and_mechanism": "with Cl drawn to Sn and C to O", "bonds_to_break": ["Cl146–C145"], "pairs_that_the_search_drew_together": ["Sn115–Cl146", "O139–C145"]}, "outcome": "One saddle was found on the path. The path's end is barely a minimum, and would hardly last. The lowest product found in which two of the gas's bonds have parted is CCl₂ (on 1 O) + 2 Cl (each on 1 Sn). The lowest product found with just one bond parted has a fragment upside down or unbound. Bound through its central atom, that fragment parted further as DFT relaxed it. ", "values": [{"quantity": "barrier", "definition": "The energy of the saddle less that of the adsorbed complex. The path itself starts 0.07 eV above the latter, and no barrier between those two was calculated.", "eV": {"r²SCAN+rVV10": 0.38, "HSE06-D3(BJ)": 0.56, "rev-vdW-DF2": 0.38, "RPBE": 0.26}, "agreement": "The slab's 3 methods with dispersion span 0.18 eV, or 47% of r²SCAN+rVV10's value.", "zero_point_term_to_add_eV": {"r²SCAN+rVV10": 0.0}}, {"quantity": "saddle's energy from the gas", "definition": "The energy of the saddle less that of the reactants apart. It's negative where the saddle lies below the gas's level.", "eV": {"r²SCAN+rVV10": -0.58, "HSE06-D3(BJ)": -0.37, "rev-vdW-DF2": -0.4, "RPBE": 0.59}, "agreement": "The slab's 3 methods with dispersion agree on the sign, and span 0.21 eV, or 36% of r²SCAN+rVV10's value. RPBE, without dispersion, has the opposite sign to r²SCAN+rVV10.", "zero_point_term_to_add_eV": {"r²SCAN+rVV10": 0.02}}, {"quantity": "reverse barrier", "definition": "The energy of the saddle less that of the path's end.", "eV": {"r²SCAN+rVV10": 0.0, "HSE06-D3(BJ)": 0.0, "rev-vdW-DF2": -0.02, "RPBE": -0.01}, "agreement": "The slab's 3 methods with dispersion span 0.02 eV.", "zero_point_term_to_add_eV": {"r²SCAN+rVV10": -0.01}}, {"quantity": "largest rise", "definition": "Each method's own largest rise from one state to a later one, between the reactants and the products, among the states that it calculated. In r²SCAN+rVV10 it's from the adsorbed complex to the saddle.", "eV": {"r²SCAN+rVV10": 0.38, "HSE06-D3(BJ)": 0.56, "rev-vdW-DF2": 0.4, "RPBE": 0.6}, "agreement": "The slab's 3 methods with dispersion span 0.18 eV, or 47% of r²SCAN+rVV10's value.", "zero_point_term_to_add_eV": {"r²SCAN+rVV10": 0.0}}, {"quantity": "adsorption energy", "definition": "The energy of the adsorbed complex less that of the reactants apart. It's negative where the gas binds, before it reacts. Only places near the reacting sites were searched.", "eV": {"r²SCAN+rVV10": -0.96, "HSE06-D3(BJ)": -0.93, "rev-vdW-DF2": -0.78, "RPBE": 0.34}, "agreement": "The slab's 3 methods with dispersion agree on the sign, and span 0.18 eV, or 19% of r²SCAN+rVV10's value. RPBE, without dispersion, has the opposite sign to r²SCAN+rVV10.", "zero_point_term_to_add_eV": {"r²SCAN+rVV10": 0.02}}, {"quantity": "reaction energy", "definition": "The energy of the path's end less that of the reactants apart. It's negative where the step releases energy. The product is the minimum in which this path ends, and may not be the lowest.", "eV": {"r²SCAN+rVV10": -0.58, "HSE06-D3(BJ)": -0.37, "rev-vdW-DF2": -0.38, "RPBE": 0.6}, "agreement": "The slab's 3 methods with dispersion agree on the sign, and span 0.21 eV, or 36% of r²SCAN+rVV10's value. RPBE, without dispersion, has the opposite sign to r²SCAN+rVV10.", "zero_point_term_to_add_eV": {"r²SCAN+rVV10": 0.02}}, {"quantity": "reaction energy to the lowest product found", "definition": "The energy of a further splitting, to the lowest product of a separate search over sites and conformers, which a learned potential proposed and DFT relaxed. No path to that product was calculated. This case's series take this value. In it C145 is bonded to O139, Cl149 and Cl147; Cl146 is bonded to Sn115; Cl148 is bonded to Sn118.", "eV": {"r²SCAN+rVV10": -3.6, "HSE06-D3(BJ)": -3.63, "rev-vdW-DF2": -3.05, "RPBE": -1.81}, "agreement": "The slab's 3 methods with dispersion agree on the sign, and span 0.58 eV, or 16% of r²SCAN+rVV10's value. RPBE, without dispersion, has the same sign as r²SCAN+rVV10."}], "rate_constants": {"about": "log₁₀ of rates in s⁻¹ over one saddle at one site, by harmonic transition-state theory. Each takes its method's energies, and r²SCAN+rVV10's quantum vibrations of the atoms that the zero-point terms cover, with those under 50 cm⁻¹ raised to that. The spread is that of the methods with dispersion. It isn't the whole error, since tunnelling, other paths, anharmonic motion and the other atoms' entropy are left out. None is given where a barrier is too low for the theory, or from a molecule that the method binds by under 3kT. They haven't been checked against measurements, and aren't rates of growth or etching.", "tables": [{"of": "From the gas over the saddle. It's for a free site and an ideal gas at 1 Torr, and holds while adsorbed molecules mostly desorb again. None is given where they would mostly fill the site.", "rates": [{"celsius": 250, "log10_per_second": {"r²SCAN+rVV10": null, "HSE06-D3(BJ)": 4.3, "rev-vdW-DF2": 4.6, "RPBE": -5.0}}, {"celsius": 600, "log10_per_second": {"r²SCAN+rVV10": null, "HSE06-D3(BJ)": 3.3, "rev-vdW-DF2": 3.5, "RPBE": -2.2}}]}, {"of": "From the adsorbed complex over the saddle. The molecule can desorb instead, so this doesn't rank gases by how readily they react.", "rates": [{"celsius": 25, "log10_per_second": {"r²SCAN+rVV10": 5.9, "HSE06-D3(BJ)": 2.9, "rev-vdW-DF2": 5.9, "RPBE": null}, "spread_in_decades": 3.0}, {"celsius": 250, "log10_per_second": {"r²SCAN+rVV10": 8.8, "HSE06-D3(BJ)": 7.1, "rev-vdW-DF2": 8.8, "RPBE": null}, "spread_in_decades": 1.7}, {"celsius": 600, "log10_per_second": {"r²SCAN+rVV10": 10.3, "HSE06-D3(BJ)": 9.3, "rev-vdW-DF2": 10.3, "RPBE": null}, "spread_in_decades": 1.0}]}]}, "states": {"about": "All of these are r²SCAN+rVV10's, unless a key names another method. An atom's number is its place in the cell, and a bonded neighbour is any atom within about 1.3 times the sum of the covalent radii, which at a saddle can be a mere contact. Energies count from the surface before the step, with any arriving gas far away. An imaginary wavenumber is from DFT's curvature along a direction that the optimiser's model gave, so its size is roughly a lower limit. A slab's gap and edges are those of the whole thin slab at its k-points, surface states and underside included, so they aren't the material's own. Where a molecule has no bound empty level, its LUMO is a state of its box. The dipole is the whole cell's, and is positive where its positive end is on top. Bader's charges are from VASP's smooth valence density, in basins that critic2 found, and in tests lay up to 0.23 e from those of our DFT code (about 6% of Si's, and 10% of H's). ", "in_order": [{"state": "the surface before the step", "is": "a minimum", "bonded_neighbours_Å": {"Sn115": "O103 1.99, O133 2.05, O138 2.05, O127 2.05, O132 2.05", "O139": "Sn126 1.98, Sn121 1.98"}, "bader_charges_e": {"Sn115": 2.49, "O139": -1.2}, "gap_eV": {"r²SCAN+rVV10": 1.39, "HSE06-D3(BJ)": 2.37}, "band_edges_from_the_vacuum_eV": {"r²SCAN+rVV10": {"highest_filled": -7.83, "lowest_empty": -6.43}, "HSE06-D3(BJ)": {"highest_filled": -8.66, "lowest_empty": -6.29}}, "dipole_e_Å": -0.04}, {"state": "the arriving gas", "is": "a molecule of CCl₄", "lengths_Å": {"Cl146–C145": 1.77}, "bonded_neighbours_Å": {"C145": "Cl149 1.77, Cl148 1.77, Cl146 1.77, Cl147 1.77", "Cl146": "C145 1.77"}, "bader_charges_e": {"C145": 0.5, "Cl146": -0.12}, "homo_lumo_gap_eV": {"r²SCAN+rVV10": 5.34, "HSE06-D3(BJ)": 6.58}}, {"state": "the adsorbed complex", "is": "a minimum off the path, the lowest that was found with the gas whole, which may lie at another site", "energy_eV": -0.96, "lengths_Å": {"Cl146–C145": 1.87, "Cl146–Sn115": 2.81, "Cl149–O143": 2.77}, "bonded_neighbours_Å": {"Sn115": "O103 2.02, O127 2.05, O133 2.05, O132 2.06, O138 2.06, Cl146 2.81", "O143": "Sn125 1.99, Sn124 1.99", "C145": "Cl147 1.74, Cl148 1.75, Cl149 1.75, Cl146 1.87", "Cl146": "C145 1.87, Sn115 2.81", "Cl149": "C145 1.75"}, "bader_charges_e": {"Sn115": 2.5, "O143": -1.2, "C145": 0.47, "Cl146": -0.21, "Cl149": -0.07, "sum over the atoms from the gas": 0.05}, "gap_eV": {"r²SCAN+rVV10": 1.44, "HSE06-D3(BJ)": 2.42}, "dipole_e_Å": 0.38}, {"state": "the path's start", "is": "a minimum", "energy_eV": -0.89, "lengths_Å": {"Cl146–C145": 1.85, "Sn115–Cl146": 2.86, "O139–C145": 3.6}}, {"state": "the saddle", "is": "a saddle", "energy_eV": -0.58, "lengths_Å": {"Cl146–C145": 2.67, "Sn115–Cl146": 2.47, "O139–C145": 3.17}, "bonded_neighbours_Å": {"Sn115": "O127 2.07, O132 2.07, O133 2.08, O138 2.08, O103 2.08, Cl146 2.47", "O139": "Sn126 2.00, Sn121 2.00", "C145": "Cl148 1.66, Cl149 1.66, Cl147 1.68", "Cl146": "Sn115 2.47"}, "bader_charges_e": {"Sn115": 2.49, "O139": -1.22, "C145": 0.42, "Cl146": -0.54, "sum over the atoms from the gas": 0.16}, "gap_eV": {"r²SCAN+rVV10": 1.12, "HSE06-D3(BJ)": 2.1}, "dipole_e_Å": 1.19}, {"state": "the path's end", "is": "a minimum", "energy_eV": -0.58, "lengths_Å": {"Cl146–C145": 2.94, "Sn115–Cl146": 2.44, "O139–C145": 3.12}, "bonded_neighbours_Å": {"Sn115": "O127 2.08, O132 2.08, O138 2.08, O133 2.08, O103 2.09, Cl146 2.44", "O139": "Sn126 2.00, Sn121 2.00", "C145": "Cl148 1.64, Cl149 1.65, Cl147 1.67", "Cl146": "Sn115 2.44"}, "bader_charges_e": {"Sn115": 2.49, "O139": -1.22, "C145": 0.41, "Cl146": -0.6, "sum over the atoms from the gas": 0.16}, "gap_eV": {"r²SCAN+rVV10": 0.88, "HSE06-D3(BJ)": 1.82}, "dipole_e_Å": 1.32}]}, "structures": {"about": "Positions in Å of the reacting groups and the atoms that hold them, with the vacuum along +z. The minima and saddles are r²SCAN+rVV10's. The slab is periodic in its plane, so two bonded atoms may be printed a cell apart.", "the path's start": "O103 9.79 2.74 15.38; Sn115 9.77 2.78 17.41; Sn121 13.01 0.93 17.72; Sn126 10.39 -0.90 17.72; O127 10.39 4.73 17.51; O132 7.72 2.86 17.51; O133 11.81 2.66 17.64; O138 9.17 0.82 17.64; O139 11.73 -0.03 18.89; C145 10.24 2.17 21.33; Cl146 9.39 3.34 20.18; Cl147 9.86 2.74 22.95; Cl148 11.96 2.24 21.03; Cl149 9.59 0.56 21.08", "the saddle": "O103 9.79 2.74 15.43; Sn115 9.78 2.75 17.51; Sn121 13.02 0.93 17.68; Sn126 10.38 -0.92 17.68; O127 10.40 4.73 17.51; O132 7.71 2.85 17.51; O133 11.85 2.65 17.55; O138 9.16 0.77 17.55; O139 11.70 0.01 18.86; C145 10.88 1.17 21.69; Cl146 9.71 2.85 19.98; Cl147 10.25 2.06 22.97; Cl148 12.45 1.44 21.24; Cl149 10.09 -0.21 21.23", "the path's end": "O103 9.79 2.75 15.43; Sn115 9.78 2.75 17.53; Sn121 13.02 0.93 17.65; Sn126 10.38 -0.91 17.67; O127 10.40 4.74 17.51; O132 7.71 2.85 17.52; O133 11.86 2.65 17.52; O138 9.16 0.77 17.52; O139 11.70 0.01 18.85; C145 11.20 0.97 21.77; Cl146 9.77 2.78 19.96; Cl147 10.59 1.94 22.99; Cl148 12.70 1.28 21.18; Cl149 10.36 -0.36 21.31"}, "run_times": ["search for the step's paths with the learned potential PET-MAD and D3(BJ) (149 atoms): 5,462 s on 16 vCPUs (AMD EPYC).", "starts for a second search with the learned potential PET-MAD and D3(BJ) (149 atoms): 693 s on 8 vCPUs (AMD EPYC).", "searches for saddles and their ends with a learned potential, and not DFT (149 atoms): 13 s on one shared H100.", "single points on a second search's paths with the learned potential PET-MAD and D3(BJ) (149 atoms): 50 s on 4 vCPUs (AMD EPYC).", "r²SCAN+rVV10 relaxation in VASP, with the learned potential PET-MAD choosing the steps, 4 runs (144 to 149 atoms): 455 to 1,495 s each on 32 vCPUs (AMD EPYC).", "r²SCAN+rVV10 single point in VASP, after a rough start in RPBE, 7 runs (144 to 149 atoms): 465 to 14,240 s each on 32 vCPUs (AMD EPYC, Intel Xeon).", "r²SCAN+rVV10 relaxation of a molecule in VASP, with the learned potential PET-MAD choosing the steps (5 atoms): 135 s on 8 vCPUs (AMD EPYC).", "r²SCAN+rVV10 single point of a molecule in VASP, after a rough start in RPBE (5 atoms): 155 s on 8 vCPUs (AMD EPYC).", "r²SCAN+rVV10 search for saddles and their ends in VASP, with the learned potential PET-MAD choosing the steps (149 atoms): 6,619 s on 32 vCPUs (AMD EPYC).", "rev-vdW-DF2 single point in VASP, after a rough start in RPBE, 5 runs (144 to 149 atoms): 1,580 to 2,255 s each on 16 vCPUs (AMD EPYC).", "RPBE single point in VASP, after a rough start in RPBE, 5 runs (144 to 149 atoms): 881 to 1,487 s each on 16 vCPUs (AMD EPYC).", "HSE06-D3(BJ) single point in VASP, after a rough start in RPBE, 5 runs (144 to 149 atoms): 1,388 to 5,099 s each on 32 vCPUs (AMD EPYC, Intel Xeon).", "rev-vdW-DF2 single point of a molecule in VASP, after a rough start in RPBE (5 atoms): 35 s on 8 vCPUs (AMD EPYC).", "RPBE single point of a molecule in VASP, after a rough start in RPBE (5 atoms): 22 s on 8 vCPUs (AMD EPYC).", "HSE06-D3(BJ) single point of a molecule in VASP, after a rough start in RPBE (5 atoms): 29 s on 8 vCPUs (AMD EPYC).", "r²SCAN+rVV10 force constants by finite differences in VASP, 4 runs (144 to 149 atoms): 8,261 to 15,588 s each on 32 vCPUs (AMD EPYC, Intel Xeon).", "r²SCAN+rVV10 force constants by finite differences in VASP (5 atoms): 765 s on 8 vCPUs (AMD EPYC)."]}